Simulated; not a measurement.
{"formula": "CsI", "space_group": "Pm-3m", "property": "the gap in a hybrid that is tuned to an exact condition in this crystal", "method": {"name": "an optimally tuned hybrid, starting from the crystal as relaxed in r²SCAN+rVV10", "program": "Our DFT code; Quantum ESPRESSO 7.5 and the patched development version 8.0dev_s227 for the tuning; Wannier90 4.0.3", "run_in": "an optimally tuned hybrid with spin–orbit coupling", "in_general": "It is a PBE-based variant of Wing et al.'s hybrid (arXiv:2012.03278). Exact exchange has a share 1/ε∞ at long range. At short range it is tuned until removing an electron from a valence Wannier function costs its level's depth. Elements beyond Ni bring spin–orbit coupling. On 16 simple solids' measured cells, ours missed measured gaps by 0.13 eV on average, 0.4 at worst, allowing for omitted zero-point motion. Quantum ESPRESSO gives the energies, Wannier90 the function, pydefect the images' term and our DFT code the bands. Our own scripts find the share and the function's level and spread, and take spin–orbit coupling and off-mesh edges from a simpler hybrid.", "caveats": ["With r²SCAN's permittivity in place of a hybrid's, this version's gaps lay 0.1 eV under the published method's on average in 16 solids, and 0.3 eV under at most."]}, "notes": ["The crystal as relaxed in r²SCAN+rVV10 was calculated, with no atom moved, in a hybrid based on PBE whose share of exact exchange changes smoothly with the distance between electrons, from one value to another, and is half-way at 1.3 Å. That distance, set by a range parameter of 0.2 per bohr, is held fixed. Quantum ESPRESSO and Wannier90 tuned the share, and our DFT code gave the bands.", "The share at short range was tuned on a Wannier function of the topmost isolated valence bands (3 per formula unit), the one whose mean level was highest in a first trial. Its centre is at I, and its spread is 2.90 Å².", "This is the gap of a rigid lattice. Zero-point motion narrows MgO's by 0.5 eV and LiF's by 1.2 (Miglio et al., arXiv:2011.12765; Engel et al., arXiv:2205.04265)."], "structure": {"cell": {"a": 4.537}, "sites": [["Cs", "1a", 0, 0, 0], ["I", "1b", 0.5, 0.5, 0.5]], "relaxed_in": "r²SCAN+rVV10", "starting_structure": "a measured one from the Crystallography Open Database"}, "values": {"band_gap_by_the_optimally_tuned_hybrid_in_eV": 6.27, "excess_of_the_least_direct_gap_over_the_band_gap_by_the_optimally_tuned_hybrid_in_eV": 0, "tuned_share_of_exact_exchange_at_short_range_in_%": 48.9, "spread_of_the_Wannier_function_that_it's_tuned_on_in_Å²": 2.9}, "notes_on_the_results": {"notes": ["At long range the share is 31.3%, the inverse of the electronic permittivity, which by perturbation theory in r²SCAN is 3.20.", "In exact theory, taking an electron out of the highest filled level costs just that level's depth. A solid's bands are too spread out to show whether a hybrid obeys this, so it is asked of the function. In a cell of 18 atoms, with 0.69 eV added for the hole's periodic images, taking the electron out cost 0.28 eV more than the depth at a share of 33%, and within 0.01 eV of the depth at a share of 49%. A straight line through those gives the tuned share, 48.9%. An error of a tenth in the images' term would move that by 4.0 points.", "Band gap in the tuned hybrid, with spin–orbit coupling: 6.27 eV, direct, at Γ. Without the coupling the band gap is 6.54 eV, and indirect."]}, "run_times": {"this_calculation": ["Our DFT code, r²SCAN DFPT permittivity and Born charges with their ground state (2 atoms, 5×5×5 k-mesh, 6×6×6 k-mesh for the field's response in a reduced basis): 13 s on 4 vCPUs (Intel Xeon).", "pydefect, image-charge correction: 1 s on 4 vCPUs (AMD EPYC).", "Our DFT code, PBE-based global hybrid single point with band energies (2 atoms, 54 k-points, bands at 2 k-points): 7 s on 16 vCPUs (AMD EPYC).", "Our DFT code, range-separated hybrid single point (2 atoms, 54 k-points): 12 s on 16 vCPUs (Intel Xeon).", "Our DFT code, r²SCAN+SOC single point with band energies (2 atoms, 54 k-points, with a search for the band edges over many further k-points): 11 s on 4 vCPUs (Intel Xeon).", "Our DFT code, PBE-based global hybrid+SOC single point with band energies (2 atoms, 54 k-points, bands at 1 k-point): 20 s on 16 vCPUs (Intel Xeon)."]}}